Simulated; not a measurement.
{"formula": "HgCl2", "space_group": "Pnma", "property": "relaxed structure and ground state", "method": {"name": "BEEF-vdW", "program": "VASP 6.6.1", "in_general": "The crystal is relaxed with density functional theory in VASP, a plane-wave PAW code, using BEEF-vdW, a nonlocal van der Waals functional that was trained on molecules, solids and surfaces, with spin. DFT starts from a learned potential's guess (PET-MAD or PET-OMat) where that lies near the starting structure, and from the starting structure too where the guess goes far. A few collinear magnetic orders are tried wherever a moment survives, and the relaxation keeps the starting symmetry unless such an order lowers it. All this is at 0 K, for perfectly ordered crystals, without zero-point energy, spin–orbit coupling or a Hubbard U. VASP gives the energies, forces and stresses, and our own optimiser moves the atoms and the cell, with the stress corrected for the finite cutoff."}, "structure": {"cell": {"a": 13.357, "b": 6.703, "c": 4.678}, "sites": [["Hg", "4c", 0.1295, 0.25, 0.0191], ["Cl", "4c", 0.2688, 0.25, 0.3149], ["Cl", "4c", 0.491, 0.25, 0.7786]], "relaxed_in": "BEEF-vdW", "starting_structure": "a measured one from the Crystallography Open Database", "before_relaxation": {"space_group": "Pnma", "cell": {"a": 12.735, "b": 5.963, "c": 4.325}, "sites": [["Hg", "4c", 0.126, 0.25, 0.05], ["Cl", "4c", 0.255, 0.25, 0.406], ["Cl", "4c", 0.496, 0.25, 0.806]]}}, "values": {"volume_Å3_per_atom": 34.91, "density_g_per_cm3": 4.3, "formation_energy_eV_per_atom": -0.697, "band_gap_eV": 3.05, "least_direct_gap_eV": 3.05, "magnetic_order": "none"}, "measured": ["Measured at an unlisted temperature: a = 12.735 Å, b = 5.963 Å and c = 4.325 Å (Wyckoff, Crystal Structures, volume 1, 1963; COD 9009212). The relaxed volume is 27.5% larger. In the measured cell, the relaxed fractional coordinates put the farthest atom 0.43 Å from its measured place. One Hg atom's 2 nearest Cl in the measured crystal lie at a mean of 2.26 Å, and in the relaxed one the same atoms lie at a mean of 2.32 Å. Either the calculation or the measurement may be at fault, since published coordinates are often much less sure than the cell."], "notes_on_the_results": {"notes": ["Relaxed HgCl₂: space group Pnma, 12 atoms in the primitive cell, 34.91 Å³ per atom, 4.30 g/cm³", "Neighbours: Hg has 2 Cl at 2.32 Å (180° apart). Cl1 has 1 Hg at 2.32 Å. Cl2 has 1 Hg at 2.32 Å.", "The strongest bonds, judged by their lengths, form separate HgCl₂ groups, and the shortest contact between those is Cl–Cl at 3.68 Å.", "DFT ends in this structure both from the starting structure and from a learned potential's guess.", "Formation energy: −0.697 eV per atom, from fcc Hg (space group Fm-3m, not its usual form; BEEF-vdW hardly binds mercury, so this is a much expanded insulator, and not the metal) and Cl₂ molecules.", "Magnetism: no moments survive from a start with parallel spins.", "Band gap (BEEF-vdW): 3.05 eV, direct, at Γ."]}, "run_times": {"this_calculation": ["VASP, BEEF-vdW single point, 2 runs (12 atoms, spin-polarised, light settings): 61 s (12 k-points) and 74 s (18 k-points) on 16 vCPUs.", "The learned potential PET-OMat, finite-difference Hessian to precondition DFT's relaxation, 5 runs (12 atoms): 10 to 13 s each on 4 vCPUs (Intel Xeon), summing to 54 s.", "VASP, BEEF-vdW relaxation, 5 runs (12 atoms): from 1.7 min (8 k-points, 3 steps) to 16 min (12 k-points, 8 steps) on 16 vCPUs, summing to 32 min.", "VASP, BEEF-vdW single point with band energies (12 atoms, 24 k-points, bands at 77 k-points): 3.2 min on 16 vCPUs (Intel Xeon).", "Together these used 10 vCPU-hours."]}}